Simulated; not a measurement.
{"formula": "Bi3(TeO6)(BO3)", "space_group": "P6_3", "property": "second-order optical susceptibility", "method": {"name": "r²SCAN perturbation theory to third order, for the electrons at low frequency with the ions held", "program": "The DFT code, with our own scripts for the figures over directions", "known_error": "In our tests on 17 crystals with gaps over 1.5 eV in r²SCAN, a main entry was typically 15% from the one measured with infrared light and at worst 3 times it, in NaNO₂, and small entries were far rougher."}, "notes": ["The response has local fields but no excitons, and keeps r²SCAN's own gap, which is about 3.5 eV on its k-mesh, though a mesh can miss the band edges.", "d is half of χ⁽²⁾, in Voigt's notation with x along a and z along c. Symmetry, and Kleinman's at low frequency, gives the entries that aren't listed, and all change sign in the inverted crystal.", "A powder's d is Kurtz and Perry's root mean square over orientations, which ignores phase matching. The largest d is a size, without its sign.", "Where a cation has a lone pair, as Pb, Bi and Sn can, r²SCAN can greatly overstate the polar distortion, as it did in PbTiO₃ and Sn₂P₂S₆.", "The tests that give the known error had no compound of Bi.", "The values leave out spin–orbit coupling.", "The remaining notes are on the crystal's structure and ground state.", "With spin–orbit coupling a gap in r²SCAN is usually too narrow, so it needn't be nearer the real one than the gap without."], "structure": {"cell": {"a": 8.798, "c": 5.87}, "sites": [["Bi", "6c", 0.0491, 0.3466, 0], ["B", "2a", 0, 0, 0.1851], ["Te", "2b", "1/3", "2/3", 0.5275], ["O", "6c", 0.079, 0.1799, 0.6798], ["O", "6c", 0.1249, 0.5842, 0.7161], ["O", "6c", 0.2141, 0.7538, 0.3395]], "relaxed_in": "r²SCAN", "starting_structure": "a measured one from the Crystallography Open Database"}, "values": {"powder_d_pm_per_V": 3.7, "largest_d_with_pump_and_harmonic_polarised_alike_pm_per_V": 6.91, "light_polarised_for_that_d": "along c", "d_pm_per_V": {"d33": -6.91, "d31": -1.57}, "refractive_indices_for_light_polarised": {"across c": 2.178, "along c": 2.181}, "miller_ratio_pm_per_V": 0.07}, "ground_state": {"method": "r²SCAN", "program": "dft", "energy_above_hull_meV_per_atom": 0, "magnetic_order": "none"}, "notes_on_the_results": {"notes": ["Miller's ratio is the powder's d over the cube of the mean linear susceptibility. The run bounds its own numerical error at 0.01 pm/V in an entry of d.", "The remaining notes are on the crystal's structure and ground state.", "Without spin–orbit coupling, a wide gap in r²SCAN of an oxide of Bi is typically within about 10% of the measured edge of absorption."]}, "run_times": {"this_property": ["r²SCAN DFPT Raman tensors and χ⁽²⁾ with their ground state (28 atoms, 12 k-points, 36-point k-mesh for the density and further k-points of its own for the field's response): 1.9 min on 16 vCPUs (AMD EPYC)."]}}